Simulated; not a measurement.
{"material": "amorphous Ti₉₁Ge₉ oxide", "family": "optical oxide films and glasses", "design": {"base": "Ti", "second": "Ge", "second_percent": 9, "third": null, "third_percent": 0, "fourth": null, "fourth_percent": 0}, "nominal_atomic_percent": {"Ge": 3.0, "O": 66.67, "Ti": 30.33}, "method": "One cell of this glass, which learned potentials quenched from the melt and DFT then relaxed. One cell's values scatter about the glass's. Springs kept the hot anions from pairing. So fast a quench leaves more disorder than a real glass has, and the composition may really crystallise or unmix. VASP then calculated the cells in r²SCAN+rVV10 at one k-point, without spin. A cell counts as relaxed if no force is over 0.15 eV/Å. A learned potential proposes how the ions follow a strain or a field, and directions in which it slides are pinned. That can leave one cell's modulus a fifth too high. The moduli are Voigt's averages, an upper bound. Neighbours are counted within 1.32 times the cation's usual distance to its three nearest anions, and their means are over the cations. The mean bond length averages each kind of bond's median. The formation energy is from the elements' crystals and molecules, whose runs had their own cutoff and k-meshes, with no correction. The electrons' responses are plain r²SCAN's. The spectrum is of independent electrons on a finer mesh, with the empty bands raised by HSE06's shift. Tauc's line is fitted where α is 30,000 to 200,000 per cm, and no gap is given where it ends well below the cells' lowest transitions. The index is at 633 nm, from ε∞ in a finite field, with that spectrum's dispersion.", "check_against_measurements": {"summary": "Against measurements on dense films and bulk glasses of oxides and oxynitrides, this method's mean error, and its root-mean-square error in a change, were: density 1% low and 5% (45 cases); Young's modulus 18% low and 21% (29 cases); index 1% high and 3% (34 cases); dielectric constant κ 3% low and 37% (76 cases); Tauc gap 13% low and 23% (31 cases, and 1 with no value). Over amorphous materials of all sorts, they were 1% high and 2% for 50 bond lengths, and 1% high and 13% for 53 coordination numbers. No formation energy or thermal conductivity was compared.", "properties": {"density": {"bar": "met", "least_change_taken_as_resolved": "12%"}, "Young's modulus": {"bar": "missed, with an error in a change of 21% (23% among films), against a bar of 11% and 64% for predicting no change", "least_change_taken_as_resolved": "26%"}, "refractive index": {"bar": "missed, with an error in a change of 4.1% among films, against a bar of 3.5% and 19% for predicting no change", "least_change_taken_as_resolved": "7%"}, "dielectric constant κ": {"bar": "missed, with an error in a change of 37% (45% among films), against a bar of 15% and 90% for predicting no change", "least_change_taken_as_resolved": "57%"}, "Tauc gap": {"bar": "missed, with an error in a change of 23%, against a bar of 9% and 39% for predicting no change", "least_change_taken_as_resolved": "26%"}, "mean bond length": {"bar": "missed, with an error in a change of 2.7% among films, against a bar of 2% and 22% for predicting no change", "least_change_taken_as_resolved": "4%"}, "mean coordination number": {"bar": "missed, with an error in a change of 13% (15% among films), against a bar of 10% and 69% for predicting no change", "least_change_taken_as_resolved": "17%"}}}, "atoms_in_the_cell": {"Ge": 3, "O": 66, "Ti": 30}, "density_g_per_cm3": 3.9, "youngs_modulus_gpa": 112.04, "mean_coordination": 5.424, "mean_bond_length_angstrom": 1.918, "formation_energy_ev_per_atom": -3.127, "bulk_modulus_gpa": 91.607, "shear_modulus_gpa": 43.22, "failures": [], "structure_from_the_learned_potential": {"cubic_cell_side_angstrom": 10.451, "positions_angstrom": {"Ge": [[1.495, 7.357, 6.043], [1.235, 7.885, 0.66], [5.566, 0.824, 9.729]], "O": [[9.558, 9.894, 4.097], [0.315, 3.536, 0.98], [6.666, 3.248, 6.898], [6.75, 4.126, 9.6], [3.299, 1.838, 3.637], [8.761, 5.363, 9.553], [5.662, 9.498, 10.429], [2.549, 4.42, 4.386], [3.452, 9.687, 3.037], [4.8, 2.414, 9.024], [0.099, 6.756, 5.035], [2.484, 9.213, 0.36], [0.193, 9.436, 1.131], [8.549, 9.579, 9.796], [2.431, 8.042, 7.437], [7.087, 1.418, 0.122], [6.573, 5.859, 7.206], [9.088, 5.075, 7.004], [8.097, 1.349, 5.438], [2.681, 0.108, 6.896], [1.695, 6.786, 9.714], [8.008, 8.688, 6.141], [5.025, 3.371, 1.207], [0.588, 1.227, 5.755], [0.477, 2.35, 3.537], [9.742, 7.629, 8.043], [1.821, 7.07, 2.073], [5.482, 9.194, 4.209], [5.533, 6.715, 4.791], [0.987, 10.115, 8.903], [7.712, 9.831, 1.922], [6.802, 5.565, 2.383], [10.061, 7.203, 0.259], [2.82, 7.299, 4.877], [1.989, 2.143, 8.903], [2.985, 2.744, 6.392], [0.525, 4.32, 9.205], [6.877, 8.002, 8.386], [4.179, 0.133, 8.785], [5.471, 4.19, 4.641], [4.553, 0.908, 0.953], [0.452, 3.83, 5.723], [5.099, 1.005, 5.911], [2.133, 1.7, 0.881], [4.763, 7.959, 1.768], [1.279, 6.021, 7.321], [3.86, 5.6, 6.86], [8.695, 2.763, 8.584], [8.696, 1.817, 2.774], [0.303, 4.995, 3.183], [8.398, 3.96, 1.22], [7.502, 7.328, 0.501], [5.509, 5.921, 0.022], [6.787, 0.631, 8.242], [8.005, 6.56, 4.983], [0.502, 8.888, 5.953], [5.907, 1.281, 3.196], [2.649, 4.051, 1.552], [5.14, 8.603, 6.606], [9.908, 1.454, 10.381], [9.068, 7.754, 2.858], [3.945, 5.971, 3.139], [4.241, 7.624, 8.97], [9.328, 0.141, 7.615], [3.217, 4.613, 9.432], [8.483, 4.159, 4.148]], "Ti": [[9.682, 5.069, 5.295], [1.739, 2.797, 5.036], [4.031, 9.527, 1.262], [9.816, 3.589, 2.614], [0.991, 0.345, 0.063], [2.219, 5.406, 2.738], [3.347, 1.715, 7.816], [4.114, 5.3, 5.017], [4.968, 4.075, 10.053], [7.576, 4.481, 7.866], [0.792, 10.346, 7.005], [4.714, 0.408, 4.19], [8.83, 8.517, 1.231], [3.001, 6.244, 8.295], [0.0, 6.223, 8.956], [6.721, 1.515, 6.556], [3.882, 9.109, 7.677], [6.573, 7.417, 6.286], [4.275, 7.912, 3.582], [9.584, 1.152, 4.408], [1.832, 3.478, 10.237], [6.882, 5.258, 4.088], [9.244, 8.133, 4.649], [8.582, 0.945, 9.176], [8.506, 8.877, 8.046], [3.582, 2.307, 1.923], [5.887, 7.754, 9.921], [7.29, 5.469, 0.607], [7.269, 1.07, 1.983], [9.398, 3.605, 10.098]]}}, "structure_relaxed_by_dft": {"cubic_cell_side_angstrom": 10.488, "positions_angstrom": {"Ge": [[1.481, 7.396, 6.068], [1.235, 7.917, 0.662], [5.576, 0.827, 9.788]], "O": [[9.562, 9.94, 4.151], [0.332, 3.486, 0.969], [6.628, 3.232, 6.985], [6.753, 4.132, 9.657], [3.36, 1.797, 3.612], [8.775, 5.377, 9.531], [5.663, 9.533, 10.483], [2.615, 4.394, 4.363], [3.465, 9.689, 3.067], [4.782, 2.427, 9.124], [0.072, 6.796, 5.055], [2.498, 9.252, 0.389], [0.185, 9.448, 1.135], [8.588, 9.601, 9.84], [2.459, 8.069, 7.444], [7.116, 1.414, 0.135], [6.607, 5.903, 7.257], [9.061, 4.992, 6.954], [8.169, 1.446, 5.474], [2.675, 0.113, 6.95], [1.694, 6.872, 9.72], [8.006, 8.717, 6.163], [5.071, 3.38, 1.249], [0.584, 1.243, 5.778], [0.482, 2.362, 3.562], [9.713, 7.633, 8.074], [1.85, 7.074, 2.056], [5.5, 9.198, 4.222], [5.534, 6.729, 4.801], [1.011, 10.168, 8.946], [7.767, 9.879, 1.911], [6.834, 5.583, 2.361], [10.091, 7.2, 0.266], [2.794, 7.315, 4.873], [1.982, 2.203, 8.867], [3.025, 2.714, 6.372], [0.541, 4.389, 9.272], [6.867, 8.077, 8.424], [4.187, 0.152, 8.818], [5.541, 4.209, 4.668], [4.602, 0.905, 1.013], [0.508, 3.895, 5.726], [5.15, 0.973, 5.959], [2.184, 1.691, 0.817], [4.771, 7.973, 1.776], [1.257, 6.069, 7.361], [3.861, 5.631, 6.873], [8.707, 2.773, 8.655], [8.742, 1.837, 2.766], [0.346, 4.992, 3.17], [8.467, 4.014, 1.192], [7.519, 7.366, 0.493], [5.533, 5.958, 0.013], [6.806, 0.638, 8.294], [8.01, 6.586, 4.996], [0.483, 8.935, 6.016], [6.003, 1.228, 3.28], [2.658, 4.06, 1.53], [5.125, 8.62, 6.627], [9.955, 1.439, 10.41], [9.085, 7.784, 2.877], [3.963, 5.977, 3.165], [4.255, 7.647, 8.988], [9.341, 0.146, 7.662], [3.234, 4.656, 9.476], [8.539, 4.204, 4.111]], "Ti": [[9.72, 5.091, 5.289], [1.746, 2.818, 5.043], [4.046, 9.553, 1.297], [9.866, 3.601, 2.591], [1.006, 0.337, 0.078], [2.239, 5.414, 2.733], [3.369, 1.73, 7.835], [4.151, 5.294, 5.041], [4.982, 4.099, 10.13], [7.575, 4.486, 7.9], [0.776, 10.414, 7.042], [4.761, 0.382, 4.227], [8.852, 8.541, 1.234], [3.012, 6.281, 8.319], [10.48, 6.277, 9.001], [6.766, 1.511, 6.595], [3.883, 9.153, 7.717], [6.566, 7.45, 6.304], [4.266, 7.913, 3.597], [9.618, 1.176, 4.421], [1.855, 3.493, 10.243], [6.922, 5.291, 4.075], [9.251, 8.174, 4.668], [8.603, 0.943, 9.245], [8.506, 8.916, 8.079], [3.612, 2.32, 1.918], [5.89, 7.789, 9.96], [7.323, 5.5, 0.584], [7.301, 1.077, 2.001], [9.457, 3.633, 10.116]]}}, "run_times": ["melt and quench on the learned potential PET-MAD-S 1.6 (with VASP's single points, to correct its pressure), 6 runs (99 atoms): 4,262 to 7,811 s each on 4 vCPUs (AMD EPYC, Intel Xeon).", "r²SCAN+rVV10 relaxation in VASP, 6 runs (99 atoms): 812 to 11,226 s each on 16 vCPUs (AMD EPYC, Intel Xeon).", "r²SCAN response to a field in VASP, 4 runs (99 atoms): 1,105 to 2,639 s each on 16 vCPUs (AMD EPYC, Intel Xeon).", "r²SCAN+rVV10 force constants in VASP, 4 runs (99 atoms): 1,087 to 4,102 s each on 16 vCPUs (AMD EPYC, Intel Xeon).", "r²SCAN+rVV10 elastic constants in VASP, 6 runs (99 atoms): 2,260 to 7,213 s each on 16 vCPUs (AMD EPYC).", "HSE06 levels in VASP, 4 runs (99 atoms): 214 to 379 s each on 16 vCPUs (AMD EPYC).", "r²SCAN optical spectrum in VASP, 4 runs (99 atoms): 500 to 1,269 s each on 16 vCPUs (AMD EPYC)."]}